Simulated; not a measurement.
{"series": "Guests put into the same voids of amorphous TaB₂, in which only the guest changes", "guest": "Sb", "host": "amorphous TaB₂", "what": "One extra Sb atom, put in turn into each cell's roomiest void and the roomiest that lies 4.5 Å or more from that, and the lowest way that was found out of the place in which it comes to rest. That can be the site of a host atom, which it has pushed away. These are single hops, often uphill or with neighbours moving too, and not a path across the film.", "method": "Plane-wave PAW DFT in our DFT code, in neutral cells at the host's own lattice, with a Gaussian smearing of 0.1 eV and no vibrational terms. r²SCAN relaxed the atoms to about 0.025 eV/Å, and ran climbing-image elastic bands to 0.06, at the one k-point (¼, ¼, ¼) and without the program's default test that a top has only one unstable direction. Its energies are single points with a search for lower electronic states, on a shifted 2×2×2 mesh, with a smooth cutoff centred on 510 eV, and are extrapolated to no smearing. PBEsol and RPBE have the same structures, scaled to the host's volume in that functional, with no relaxation or search of their own, so a very low barrier can come out negative. They start from r²SCAN's state, or for a foreign guest from V to Ni afresh, with a moment on it.", "search": "The learned potential PET-MAD-S 1.6 let the guest fall, up to six times, to any lower state that it found within 2 Å or behind a barrier under 0.3 eV. It then pulled it in up to 16 directions until it rested in a well 2 Å or more away, and relaxed up to six of those paths. r²SCAN ran up to four of the lowest. From r²SCAN's start, another learned potential then made bands to up to 32 points around the guest, and r²SCAN ran up to three of the lowest. Where r²SCAN met a lower start, both searches proposed again from there, for up to six rounds in all. r²SCAN's lowest band from the last start that moves the guest 1.8 Å or more is given, with any that ends in a well preferred. In 1 of the voids a like guest's result pointed to a much lower path or site, so its path, or its whole structure with this guest in its place, was tried too, with more rounds from any lower start. ", "definitions": "The solution energy is the cell's with the guest, less the host's and that of an atom of the guest's element. Where the host relaxed to a lower state once the guest was taken out, that state is the reference (host_settled_by_eV). The barrier is the path's top over its start, and the top over the element is the sum of those two. Any settling of the glass along the path counts in its top and end. An element's reference is its crystal, relaxed in each functional: rhombohedral Sb. A rate is (kT/h) exp(−barrier/kT), with that prefactor assumed, for a guest that is already at the start. It ignores the hop back, and so is no rate of diffusion. Neighbours lie within 0.45 Å of the sum of the two covalent radii. Charges and volumes are Bader's, and are null where the program warned of unstable basins at or beside the guest, and for Be, whose charges proved erratic. Moments are Hirshfeld's, and in a host that is otherwise no magnet a small one on the cell alone may be an artefact. atoms_near lists those within 3.6 Å of the guest, by their x, y and z from it in Å. band is at the one k-point, and gives each image's distance of the guest from its start in Å, and its energy in eV. Of the other bands, an unfinished one was usually stopped as too high, so its top is no saddle, and one to no well ends under 0.05 eV below its top. band's_warnings are the program's own codes. estimated_change_at_a_relaxed_volume_eV comes from the pressures and the bulk modulus, and isn't included in any value.", "lab_check": "This missed its check. It rests on three loose measurements of Cu's activation energy, with a mark of 25% on average. The last probably includes the energy of solution, and our mean top over the element is 58% under it. We found no value that we could use for amorphous Ta–N, Ta–Si–N, Ti–Si–N, W–N or a carbide. In 32 scored cases in metallic glasses the same barrier was on average 53% off, and too low in all. So these single hops' barriers and rates shouldn't be taken for those of long-range diffusion. No solution energy was checked.", "known_errors": "Sites differ, so in nitrides and carbides a case's mean solution energy has a standard error of about 0.24 eV (34% of its typical size), and its mean barrier one of 0.23 eV (18%). In other hosts those are 0.16 eV (26%) and 0.18 eV (16%). A missed path leaves a barrier too high, and a missed site leaves a solution energy too high and usually its barrier too low. A settling of the glass that no run exposed counts as binding, and leaves a solution energy too low. The later rounds of the search lowered the first round's top by over 0.1 eV in 161 of 791 voids. In 5% of hops the motion across the top is chiefly the host's, so the barrier of the guest's own step may differ. In 15 cases, a search twice as hard from another seed moved 90 solution energies by a mean of 0.24 eV (31% of their mean size): 22 down and 14 up by over 0.1 eV, and at worst by 2.0. It moved 88 barriers by a mean of 0.29 eV (22% of their mean size): 22 down and 24 up by over 0.1 eV, and at worst by 2.5. It moved those 15 cases' mean barriers by a mean of 0.16 eV (12% of their mean size). Going from the one k-point to the mesh moved 1309 barriers of voids and vacancies by a mean of 0.05 eV (5% of their mean size), and a 3×3×3 mesh then moved 16 voids' barriers by a mean of 0.02 eV (1% of their mean size). VASP's r²SCAN, on the same structures, differed from 23 barriers by a mean of 0.005 eV (0.5% of their mean size). The test of a top's order left 13 voids' barriers unchanged, 12 of them in metallic glasses. Three more, in trial cells of nitrides, gave no comparison, as the repeat found a lower start. No larger cell was tried.", "the_host": {"cells": "3 periodic cells with no surface, chosen from four or five for a low energy and no strong Bragg peak, though so small a cell can be partly ordered or demixed. Learned potentials quenched them from the melt (NEP89, under 1 GPa, at about 40 K/ps). The learned PET-MAD-S 1.6 annealed each briefly and kept whichever of 520 or more local disturbances, swaps of unlike atoms among them, lowered it, and r²SCAN relaxed it to about zero stress. Such a glass can still settle further, and a deposited film can be more porous, less pure or crystalline.", "atoms_in_a_cell": {"B": 80, "Ta": 40}, "in_r²SCAN_without_spin": {"density_g_cm3": 11.28, "one_cell's_rough_bulk_modulus_GPa": 250, "states_at_the_Fermi_level_per_eV_and_atom": 0.24, "mean_Bader_charges_e": {"B": -0.72, "Ta": 1.44}}}, "over_the_voids": {"solution_energy_eV": {"count": 6, "mean": {"r²SCAN": 3.73, "PBEsol": 3.23, "RPBE": 3.48}, "r²SCAN's_range": [5.4], "r²SCAN's_standard_error": 0.41, "methods'_agreement_beyond_0.05_eV": {"on_each_member's_sign": {"agree": 6, "disagree": 0}, "on_each_pair's_order": {"agree": 14, "disagree": 0, "too_close_to_tell": 1}}}, "barrier_eV": {"count": 6, "mean": {"r²SCAN": 2.54, "PBEsol": 2.62, "RPBE": 2.38}, "r²SCAN's_range": [0.66, 3.8], "r²SCAN's_standard_error": 0.43, "methods'_agreement_beyond_0.05_eV": {"on_each_member's_sign": {"agree": 6, "disagree": 0}, "on_each_pair's_order": {"agree": 13, "disagree": 0, "too_close_to_tell": 2}}}, "top_over_the_element_eV": {"count": 6, "mean": {"r²SCAN": 6.27, "PBEsol": 5.85, "RPBE": 5.86}, "r²SCAN's_range": [6.7], "r²SCAN's_standard_error": 0.18, "methods'_agreement_beyond_0.05_eV": {"on_each_member's_sign": {"agree": 6, "disagree": 0}, "on_each_pair's_order": {"agree": 12, "disagree": 2, "too_close_to_tell": 1}}}}, "voids": [{"cell": 1, "took_the_site_of_a_host_atom": "B", "doubts": ["Some of these results are doubtful; see the notes after them."], "solution_energy_eV": {"r²SCAN": 4.09, "PBEsol": 3.5, "RPBE": 3.89}, "barrier_eV": {"r²SCAN": 2.54, "PBEsol": 2.66, "RPBE": 2.34}, "top_over_the_element_eV": {"r²SCAN": 6.62, "PBEsol": 6.16, "RPBE": 6.23}, "end_over_start_eV": {"r²SCAN": 1.97, "PBEsol": 2.2, "RPBE": 1.84}, "log10_of_the_hop's_rate_per_s": {"100 °C": {"r²SCAN": -21.4, "PBEsol": -23.1, "RPBE": -18.7, "spread": 4.4}, "400 °C": {"r²SCAN": -5.8, "PBEsol": -6.8, "RPBE": -4.4, "spread": 2.4}}, "in_r²SCAN": {"start's_distance_from_the_void_Å": 2.0, "at_the_start": {"neighbours": {"B": {"count": 2, "shortest_Å": 2.24, "mean_Å": 2.45}, "Ta": {"count": 6, "shortest_Å": 2.56, "mean_Å": 2.78}}, "charge_e": -0.34, "volume_Å³": 19.7, "moment_μB": 0.0, "atoms_near": "B -0.70 1.53 1.48; Ta 0.97 -2.29 0.63; Ta -1.36 1.95 -1.01; B 0.75 1.24 -2.22; Ta 2.56 0.13 -0.94; Ta -0.87 -0.69 2.67; B -2.32 1.10 1.36; Ta -1.28 -1.37 -2.27; B 1.24 2.45 -1.17; Ta -2.64 -1.37 0.41; B 0.52 1.30 2.75; B 2.72 -0.85 1.20; B -0.95 -2.93 -0.63; B -2.95 -0.05 -1.41; B 2.99 0.83 1.17; B 2.13 -2.14 -1.44; B -0.72 1.15 -3.16"}, "host_atoms_displaced_over_1_Å_at_the_start": {"B": 1, "Ta": 1}, "rise_in_the_cell's_pressure_on_insertion_GPa": 4.44, "estimated_change_at_a_relaxed_volume_eV": {"solution_energy": -0.28, "barrier": -0.33}, "at_the_top": {"neighbours": {"B": {"count": 2, "shortest_Å": 2.28, "mean_Å": 2.31}, "Ta": {"count": 5, "shortest_Å": 2.57, "mean_Å": 2.83}}, "charge_e": -0.03, "volume_Å³": 19.0, "moment_μB": 0.0, "atoms_near": "B 0.41 2.09 -0.81; B 1.81 -1.48 0.02; Ta -2.20 -0.95 -0.91; Ta 2.37 1.00 0.59; Ta 0.51 -1.43 2.22; B 0.83 -2.27 -1.23; B -1.74 0.96 1.93; B -1.38 -2.26 0.90; B -1.10 2.06 -1.73; B -2.78 0.86 0.54; Ta 0.74 0.95 -2.73; B -2.52 1.33 -1.12; B -0.69 -1.16 -2.81; Ta -1.55 2.81 0.53; B 0.90 3.22 0.31; B 2.74 -1.29 1.54; B 2.36 -0.07 2.65; B -0.09 -3.43 1.06"}, "moving_most_across_the_top": "B, 2.7 Å from the guest", "at_the_end": {"neighbours": {"B": {"count": 2, "shortest_Å": 2.21, "mean_Å": 2.28}, "Ta": {"count": 4, "shortest_Å": 2.57, "mean_Å": 2.7}}, "charge_e": -0.07, "volume_Å³": 19.5, "moment_μB": 0.0}, "jump_Å": 2.0, "neighbours_left_behind": 4, "other_atoms_that_moved_over_1_Å": ["B 1.8", "B 1.6"], "band": [[0.0, 0.0], [0.1, 0.26], [0.2, 0.65], [0.5, 0.97], [0.8, 1.19], [1.1, 1.24], [1.5, 1.45], [1.6, 2.17], [1.7, 2.77], [1.7, 2.29], [2.0, 2.13]], "other_bands'_tops_eV": ["4.88 (unfinished)"], "moved_with_spin": false, "rise_in_the_cell's_pressure_from_start_to_top_GPa": 2.05}, "notes_on_the_results": {"doubts": ["The motion across the top is chiefly that of other atoms, so the barrier of the hopping atom's own step may differ."]}}, {"cell": 1, "solution_energy_eV": {"r²SCAN": 5.4, "PBEsol": 4.8, "RPBE": 5.03}, "barrier_eV": {"r²SCAN": 0.66, "PBEsol": 0.51, "RPBE": 0.61}, "top_over_the_element_eV": {"r²SCAN": 6.06, "PBEsol": 5.31}, "end_over_start_eV": {"r²SCAN": 0.24, "PBEsol": 0.29, "RPBE": 0.28}, "log10_of_the_hop's_rate_per_s": {"100 °C": {"r²SCAN": 4.0, "PBEsol": 6.0, "RPBE": 4.6, "spread": 2.0}, "400 °C": {"r²SCAN": 8.2, "PBEsol": 9.3, "RPBE": 8.5, "spread": 1.1}}, "in_r²SCAN": {"start's_distance_from_the_void_Å": 1.2, "at_the_start": {"neighbours": {"B": {"count": 5, "shortest_Å": 2.34, "mean_Å": 2.45}, "Ta": {"count": 5, "shortest_Å": 2.69, "mean_Å": 2.89}}, "charge_e": 0.3, "volume_Å³": 17.3, "moment_μB": 0.0, "atoms_near": "B 1.43 1.70 -0.72; B 1.80 -1.16 -1.09; B -1.53 1.16 1.48; B -2.16 1.09 -0.26; B 0.70 -2.40 -0.86; Ta -1.27 -1.14 2.08; B -2.26 -0.09 -1.47; Ta 0.02 -0.80 -2.62; B 2.24 0.37 -1.55; Ta -0.60 2.63 -0.88; B -0.13 -2.88 0.54; B -0.47 0.94 2.82; Ta 2.02 -1.99 1.23; Ta -1.89 -2.25 -0.98; B 1.08 0.06 3.00; B 1.42 2.80 0.57; B 2.47 0.26 2.05"}, "host_atoms_displaced_over_1_Å_at_the_start": {"B": 2}, "rise_in_the_cell's_pressure_on_insertion_GPa": 4.75, "estimated_change_at_a_relaxed_volume_eV": {"solution_energy": -0.32, "barrier": 0.04}, "at_the_top": {"neighbours": {"B": {"count": 4, "shortest_Å": 2.35, "mean_Å": 2.5}, "Ta": {"count": 5, "shortest_Å": 2.68, "mean_Å": 2.86}}, "charge_e": 0.15, "volume_Å³": 18.3, "moment_μB": 0.0, "atoms_near": "B 1.34 1.85 -0.57; B 1.73 -0.96 -1.54; B -1.55 1.36 1.50; B -2.27 1.29 -0.14; Ta -1.31 -0.95 2.14; B 2.21 0.65 -1.48; B -0.05 -2.69 0.52; B 1.54 -2.21 -0.52; Ta -0.12 -0.35 -2.73; B -2.39 0.18 -1.37; Ta -1.96 -1.97 -0.94; Ta -0.68 2.77 -0.78; Ta 1.98 -1.56 1.61; B 0.79 0.14 3.04; B -0.58 1.22 2.93; B 1.34 3.09 0.62; B 2.29 0.86 2.52; B 1.13 -2.46 -2.23"}, "moving_most_across_the_top": "B, 2.7 Å from the guest", "at_the_end": {"neighbours": {"B": {"count": 2, "shortest_Å": 2.33, "mean_Å": 2.34}, "Ta": {"count": 7, "shortest_Å": 2.6, "mean_Å": 2.88}}, "charge_e": -0.32, "volume_Å³": 19.4, "moment_μB": 0.0}, "jump_Å": 2.58, "neighbours_left_behind": 5, "other_atoms_that_moved_over_1_Å": ["B 2.5", "B 2.0", "B 1.5"], "band": [[0.0, 0.0], [0.1, 0.1], [0.3], [0.4, 0.12], [0.5, 0.16], [0.7, -0.04], [1.1, 0.46], [1.7, 0.17], [2.1, 0.26], [2.5, 0.27], [2.6, 0.18]], "band's_warnings": ["neb_end_point"], "other_bands'_tops_eV": ["1.09 (unfinished)", "3.41 (unfinished)"], "moved_with_spin": false, "rise_in_the_cell's_pressure_from_start_to_top_GPa": -0.32}}, {"cell": 2, "took_the_site_of_a_host_atom": "B", "solution_energy_eV": {"r²SCAN": 3.94, "PBEsol": 3.54, "RPBE": 3.67}, "barrier_eV": {"r²SCAN": 2.68, "PBEsol": 2.93, "RPBE": 2.53}, "top_over_the_element_eV": {"r²SCAN": 6.62, "PBEsol": 6.46, "RPBE": 6.2}, "end_over_start_eV": {"r²SCAN": 2.33, "PBEsol": 2.64, "RPBE": 2.19}, "log10_of_the_hop's_rate_per_s": {"100 °C": {"r²SCAN": -23.3, "PBEsol": -26.7, "RPBE": -21.2, "spread": 5.5}, "400 °C": {"r²SCAN": -6.9, "PBEsol": -8.8, "RPBE": -5.8, "spread": 3.0}}, "in_r²SCAN": {"start's_distance_from_the_void_Å": 1.1, "at_the_start": {"neighbours": {"B": {"count": 3, "shortest_Å": 2.4, "mean_Å": 2.41}, "Ta": {"count": 8, "shortest_Å": 2.65, "mean_Å": 3.06}}, "charge_e": -0.04, "volume_Å³": 19.3, "moment_μB": 0.0, "atoms_near": "B -2.14 1.03 0.36; B 2.07 -1.23 0.11; B -0.38 -2.08 1.20; Ta -0.74 2.35 -0.97; Ta 0.38 -2.31 -1.24; Ta 1.07 2.11 1.54; B 2.76 0.44 0.68; Ta -2.48 -1.27 0.75; B -1.28 2.27 1.27; B 1.56 1.75 -1.96; Ta -0.93 -0.10 2.99; B 2.54 1.85 -0.39; B 0.33 -2.04 2.67; Ta 0.15 0.46 -3.38; Ta 2.01 -0.55 2.70; Ta 2.94 -0.27 -1.84; B -1.28 -3.28 0.31; B -2.72 1.22 2.00"}, "host_atoms_displaced_over_1_Å_at_the_start": {"B": 4}, "rise_in_the_cell's_pressure_on_insertion_GPa": 5.3, "estimated_change_at_a_relaxed_volume_eV": {"solution_energy": -0.43, "barrier": -0.45}, "at_the_top": {"neighbours": {"B": {"count": 2, "shortest_Å": 2.23, "mean_Å": 2.43}, "Ta": {"count": 6, "shortest_Å": 2.58, "mean_Å": 2.86}}, "charge_e": -0.37, "volume_Å³": 21.1, "moment_μB": 0.0, "atoms_near": "B 0.15 2.18 0.45; Ta -2.27 1.12 0.50; Ta 1.68 -1.91 -0.48; B 1.40 -0.94 2.02; B 1.66 0.71 2.01; Ta -1.63 -1.04 -1.96; B 0.47 -2.48 1.57; Ta -0.31 0.96 2.84; Ta 2.28 1.84 -1.00; Ta -1.11 2.24 -1.87; B -0.43 0.37 -3.13; B 1.00 1.10 -2.84; B -1.24 3.14 0.32; B 2.52 0.13 -2.51"}, "moving_most_across_the_top": "B, 2.7 Å from the guest", "at_the_end": {"neighbours": {"B": {"count": 2, "shortest_Å": 2.2, "mean_Å": 2.27}, "Ta": {"count": 6, "shortest_Å": 2.59, "mean_Å": 2.86}}, "charge_e": -0.38, "volume_Å³": 21.0, "moment_μB": 0.0}, "jump_Å": 2.35, "neighbours_left_behind": 7, "other_atoms_that_moved_over_1_Å": ["B 3.2", "B 1.9"], "band": [[0.0, 0.0], [0.0, 1.37], [0.0, 0.23], [0.2, 1.81], [0.7, 2.71], [0.8, 2.2], [0.7, 1.35], [1.0, 1.5], [1.7, 1.92], [2.3, 2.92], [2.4, 2.36]], "other_bands'_tops_eV": ["6.82"], "moved_with_spin": false, "rise_in_the_cell's_pressure_from_start_to_top_GPa": 2.3}}, {"cell": 2, "doubts": ["Some of these results are doubtful; see the notes after them."], "solution_energy_eV": {"PBEsol": 2.25, "RPBE": 2.47}, "barrier_eV": {"r²SCAN": 3.07, "PBEsol": 2.95, "RPBE": 2.79}, "top_over_the_element_eV": {"PBEsol": 5.21, "RPBE": 5.26}, "end_over_start_eV": {"r²SCAN": 0.18, "PBEsol": 0.36, "RPBE": 0.15}, "log10_of_the_hop's_rate_per_s": {"100 °C": {"r²SCAN": -28.6, "PBEsol": -27.0, "RPBE": -24.8, "spread": 3.8}, "400 °C": {"r²SCAN": -9.8, "PBEsol": -9.0, "RPBE": -7.7, "spread": 2.1}}, "in_r²SCAN": {"start's_distance_from_the_void_Å": 0.7, "at_the_start": {"neighbours": {"B": {"count": 3, "shortest_Å": 2.21, "mean_Å": 2.3}, "Ta": {"count": 6, "shortest_Å": 2.69, "mean_Å": 2.97}}, "charge_e": 0.1, "volume_Å³": 18.9, "moment_μB": 0.0, "atoms_near": "B -1.35 1.34 -1.13; B -1.24 -1.79 -0.67; B 0.75 -1.06 2.05; Ta 0.69 1.67 1.99; Ta 0.93 -2.54 0.17; Ta 0.65 1.59 -2.19; B -1.41 0.30 -2.58; B -1.58 2.23 1.34; Ta -1.89 -1.72 1.73; B -1.62 -1.37 -2.28; Ta -3.09 -0.16 -0.70; B 2.33 -0.21 2.17; B 2.79 -1.57 -0.71; B 1.76 -1.99 -1.95; Ta 3.24 0.82 -0.02; B 2.91 -1.35 0.96; B -1.57 1.16 2.74; B 1.75 2.91 0.09; B -2.56 2.24 -0.16; B -1.19 -3.31 -0.02; Ta -0.53 3.50 -0.44"}, "host_atoms_displaced_over_1_Å_at_the_start": {"B": 9, "Ta": 3}, "rise_in_the_cell's_pressure_on_insertion_GPa": 5.02, "estimated_change_at_a_relaxed_volume_eV": {"solution_energy": -0.39, "barrier": -0.16}, "at_the_top": {"neighbours": {"B": {"count": 3, "shortest_Å": 2.14, "mean_Å": 2.36}, "Ta": {"count": 8, "shortest_Å": 2.63, "mean_Å": 2.99}}, "charge_e": 0.01, "volume_Å³": 17.8, "moment_μB": 0.0, "atoms_near": "B -0.01 -0.61 2.05; B 0.51 1.83 -1.42; B -0.99 1.15 -2.07; Ta 2.20 -0.01 -1.45; B -0.12 2.02 1.77; Ta -2.09 0.55 1.60; B -1.25 -2.47 0.33; Ta 1.08 -2.54 -0.59; Ta 1.80 2.16 0.50; Ta -2.60 -0.71 -1.11; B -0.06 -2.47 1.59; Ta -1.28 2.79 -0.37; B -1.26 -2.67 -1.29; B -2.64 -1.71 0.86; B 2.99 -1.48 0.12; Ta 1.98 -1.65 2.23; B 0.49 1.48 -3.10; Ta -0.41 -0.56 -3.41; B -2.67 1.46 -1.82"}, "moving_most_across_the_top": "B, 2.1 Å from the guest", "at_the_end": {"neighbours": {"B": {"count": 1, "shortest_Å": 2.51, "mean_Å": 2.51}, "Ta": {"count": 8, "shortest_Å": 2.68, "mean_Å": 2.96}}, "charge_e": -0.38, "volume_Å³": 21.0, "moment_μB": 0.0}, "jump_Å": 2.4, "neighbours_left_behind": 6, "other_atoms_that_moved_over_1_Å": ["B 2.8", "B 2.6", "B 2.3", "B 2.2"], "band": [[0.0, 0.0], [0.1, 1.28], [0.3, 2.72], [1.5, 2.17], [1.6, 2.28], [2.5, 3.17], [2.3, 1.2], [2.2, 1.07], [2.0, 0.35], [2.0, -0.33], [2.4, 0.28]], "band's_warnings": ["neb_end_point"], "other_bands'_tops_eV": ["4.56", "3.69 (unfinished)", "5.93 (unfinished)"], "moved_with_spin": false, "rise_in_the_cell's_pressure_from_start_to_top_GPa": 0.96}, "notes_on_the_results": {"doubts": ["Between its ends the band dips 0.3 eV below both, so the barrier isn't that of leaving the lowest state on the way."]}}, {"cell": 3, "took_the_site_of_a_host_atom": "Ta", "solution_energy_eV": {"r²SCAN": 3.47, "PBEsol": 2.85, "RPBE": 3.14}, "barrier_eV": {"r²SCAN": 2.52, "PBEsol": 2.82, "RPBE": 2.41}, "top_over_the_element_eV": {"r²SCAN": 5.99, "PBEsol": 5.68, "RPBE": 5.55}, "end_over_start_eV": {"r²SCAN": 2.25, "PBEsol": 2.59, "RPBE": 2.15}, "log10_of_the_hop's_rate_per_s": {"100 °C": {"r²SCAN": -21.1, "PBEsol": -25.2, "RPBE": -19.7, "spread": 5.5}, "400 °C": {"r²SCAN": -5.7, "PBEsol": -8.0, "RPBE": -4.9, "spread": 3.1}}, "in_r²SCAN": {"start's_distance_from_the_void_Å": 2.1, "at_the_start": {"neighbours": {"B": {"count": 3, "shortest_Å": 2.35, "mean_Å": 2.44}, "Ta": {"count": 5, "shortest_Å": 2.78, "mean_Å": 3.04}}, "charge_e": 0.26, "volume_Å³": 19.9, "moment_μB": 0.0, "atoms_near": "B -0.07 -1.90 1.38; B -0.46 -2.37 -0.38; B 0.96 1.95 1.31; B -0.54 -0.76 2.55; B -0.70 -1.55 -2.12; Ta -0.33 2.72 -0.48; B 1.99 2.05 -0.04; B -1.38 1.37 -2.16; Ta -1.07 1.44 2.31; Ta 2.43 0.72 -1.71; Ta -2.67 -0.45 -1.44; B 0.63 -2.50 -1.69; B 2.99 -1.23 -0.13; B -1.07 -0.06 -3.09; B 2.35 -1.72 -1.69; Ta 1.72 0.51 2.89; B -2.71 2.06 0.55; B 2.79 -1.27 1.61; B -2.67 2.01 -1.20; Ta 1.79 -3.07 0.33"}, "host_atoms_displaced_over_1_Å_at_the_start": {"B": 2, "Ta": 1}, "rise_in_the_cell's_pressure_on_insertion_GPa": 4.25, "estimated_change_at_a_relaxed_volume_eV": {"solution_energy": -0.27, "barrier": -0.5}, "at_the_top": {"neighbours": {"B": {"count": 3, "shortest_Å": 2.2, "mean_Å": 2.33}, "Ta": {"count": 5, "shortest_Å": 2.6, "mean_Å": 2.84}}, "charge_e": -0.06, "volume_Å³": 20.3, "moment_μB": 0.0}, "moving_most_across_the_top": "the guest", "at_the_end": {"neighbours": {"B": {"count": 4, "shortest_Å": 2.17, "mean_Å": 2.46}, "Ta": {"count": 5, "shortest_Å": 2.73, "mean_Å": 2.83}}, "charge_e": 0.07, "volume_Å³": 18.9, "moment_μB": 0.0}, "jump_Å": 3.11, "neighbours_left_behind": 6, "other_atoms_that_moved_over_1_Å": ["Ta 2.1", "B 1.3"], "band": [[0.0, 0.0], [0.1, 0.19], [0.1, 0.59], [0.2, 0.91], [0.4, 1.45], [1.1, 1.85], [2.0, 2.59], [2.5, 2.38], [2.7, 2.53], [3.0, 2.43], [3.1, 2.23]], "moved_with_spin": false, "rise_in_the_cell's_pressure_from_start_to_top_GPa": 2.92}}, {"cell": 3, "took_the_site_of_a_host_atom": "B", "solution_energy_eV": {"r²SCAN": 2.9, "PBEsol": 2.41, "RPBE": 2.66}, "barrier_eV": {"r²SCAN": 3.8, "PBEsol": 3.87, "RPBE": 3.61}, "top_over_the_element_eV": {"r²SCAN": 6.7, "PBEsol": 6.29, "RPBE": 6.28}, "end_over_start_eV": {"r²SCAN": 3.03, "PBEsol": 2.98, "RPBE": 2.92}, "log10_of_the_hop's_rate_per_s": {"100 °C": {"r²SCAN": -38.5, "PBEsol": -39.4, "RPBE": -35.9, "spread": 3.5}, "400 °C": {"r²SCAN": -15.3, "PBEsol": -15.9, "RPBE": -13.9, "spread": 2.0}}, "in_r²SCAN": {"start's_distance_from_the_void_Å": 1.9, "at_the_start": {"neighbours": {"B": {"count": 3, "shortest_Å": 2.47, "mean_Å": 2.53}, "Ta": {"count": 7, "shortest_Å": 2.72, "mean_Å": 2.92}}, "charge_e": -0.29, "volume_Å³": 20.1, "moment_μB": 0.0, "atoms_near": "B -1.73 -1.37 1.10; B 2.21 -0.68 -0.91; B -1.49 0.89 -2.00; Ta -0.44 2.61 -0.65; Ta 0.71 -2.61 -0.65; Ta 2.34 -0.55 1.52; Ta 0.08 1.76 2.26; Ta -2.85 0.32 -0.17; B 2.79 0.72 -0.31; Ta 1.62 1.15 -2.21; B -1.98 2.04 1.18; B -2.08 -0.71 -2.20; B -1.05 -2.97 0.98; Ta 0.02 -1.95 2.73; B 1.01 0.00 3.34; B -1.16 -2.16 -2.62; B 2.94 -2.04 -0.34"}, "host_atoms_displaced_over_1_Å_at_the_start": {"B": 4}, "rise_in_the_cell's_pressure_on_insertion_GPa": 4.73, "estimated_change_at_a_relaxed_volume_eV": {"solution_energy": -0.33, "barrier": -0.29}, "at_the_top": {"neighbours": {"B": {"count": 4, "shortest_Å": 2.11, "mean_Å": 2.37}, "Ta": {"count": 7, "shortest_Å": 2.53, "mean_Å": 2.96}}, "charge_e": 0.26, "volume_Å³": 16.4, "moment_μB": 0.0, "atoms_near": "B 1.29 0.49 -1.60; B -0.10 -2.24 -0.02; B -0.08 0.19 -2.49; Ta -1.32 -1.20 1.79; Ta 1.44 1.55 1.45; B -1.31 -1.05 -2.02; B -1.53 2.09 -0.83; Ta 1.04 -1.71 -1.96; B -1.82 -2.06 -0.56; Ta -2.77 0.13 -0.40; B -0.07 2.87 -0.08; B -0.28 0.66 3.03; B 2.21 -2.30 -0.15; Ta -1.62 2.26 1.67; Ta 3.21 -0.24 -0.37; B 2.41 1.69 -1.50; B 2.71 -0.40 1.92; B 1.65 2.90 -0.42; Ta 0.34 2.52 -2.41"}, "moving_most_across_the_top": "B, 2.5 Å from the guest", "at_the_end": {"neighbours": {"B": {"count": 5, "shortest_Å": 2.1, "mean_Å": 2.39}, "Ta": {"count": 7, "shortest_Å": 2.56, "mean_Å": 2.91}}, "charge_e": 0.22, "volume_Å³": 15.4, "moment_μB": 0.0}, "jump_Å": 3.37, "neighbours_left_behind": 8, "other_atoms_that_moved_over_1_Å": ["B 2.0", "B 1.8", "B 1.6", "B 1.0"], "band": [[0.0, 0.0], [0.1, 0.6], [0.4, 0.68], [0.5, 2.8], [0.5, 2.27], [1.0, 1.7], [1.6, 2.39], [2.2, 3.31], [2.8, 3.91], [3.1, 3.8], [3.4, 3.28]], "other_bands'_tops_eV": ["5.61 (unfinished)"], "proposed_paths_that_gave_no_band": 1, "moved_with_spin": false, "rise_in_the_cell's_pressure_from_start_to_top_GPa": 1.73}}], "run_times": ["a search for paths on the learned potential PET-MAD-S 1.6 (121 atoms): 6,321 s on 16 vCPUs (Intel Xeon).", "r²SCAN relaxations and elastic bands in our DFT code, for a guest in a void, 15 runs (121 atoms): 12 to 92 s each on one H100.", "searches for saddles and their ends with a learned potential, and not DFT, 7 runs (121 atoms): 13 to 89 s each on one shared H100.", "searches for lower electronic states, and single points in r²SCAN, PBEsol and RPBE, in our DFT code, 6 runs (121 atoms): 71 to 74 s each on one H100.", "a search for paths on the learned potential PET-MAD-S 1.6, 3 runs (121 atoms): 1,061 to 1,403 s each on 4 vCPUs (Intel Xeon).", "r²SCAN relaxation of an element's crystal in our DFT code (2 atoms): 18 s on 8 vCPUs (AMD EPYC).", "PBEsol relaxation of an element's crystal in our DFT code (2 atoms): 12 s on 8 vCPUs (AMD EPYC).", "RPBE relaxation of an element's crystal in our DFT code (2 atoms): 16 s on 8 vCPUs (AMD EPYC).", "searches for lower electronic states, and single points in r²SCAN, PBEsol and RPBE, in our DFT code, 3 runs (120 atoms): 27 to 29 s each on one H200."]}